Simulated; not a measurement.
{"formula": "Ti4CuInC2", "space_group": "P-6m2", "property": "optical response and colour of a metal", "method": {"name": "r²SCAN", "program": "dft", "known_error": "In our tests on 21 metals, its reflectance near 633 nm missed the measured one by 4 percentage points in the median, but by 19 to 28 in copper, TiN and AuAl₂, and in an earlier test by 38 in VN."}, "notes": ["The spectrum is that of independent particles, without local fields or spin–orbit coupling. The free electrons' damping isn't calculated, but taken as 0.1 eV. The transitions between bands are smeared by 0.1 eV, and their lifetimes, which would smooth peaks and dips, are left out.", "A reflectance is a flat surface's at normal incidence, and the colour is that of its mirror reflection in daylight. They and ε are means over polarisations. The film is free-standing and has that mean ε, and the sunlight is AM1.5G. The sphere is far smaller than the wavelength, and a value for a range is a mean over photon energy. The dip is the lowest clear local minimum from 390 to 750 nm, and its place is only rough.", "These are the figures of the magnetic order that is given, and can change much with that order. The plasma energy and colour can be far off if the moments are false.", "The lowest plasmon is taken as the first energy at which ε₁ rises through zero with an ε₂ under 2, or under 5 if that zero is sharp. The strongest peak of energy loss can lie far higher. Over 8 eV ε₁ often grazes zero, so the plasmon can be many eV wide, and another zero could have counted. Its energy hasn't been tested against measurement."], "caution": "The crystal's structure or ground state is in some doubt; see the notes after the results.", "structure": {"cell": {"a": 3.081, "c": 13.594}, "sites": [["Ti", "2g", 0, 0, 0.3208], ["Ti", "2h", "1/3", "2/3", 0.1519], ["Cu", "1a", 0, 0, 0], ["In", "1d", "1/3", "2/3", 0.5], ["C", "2i", "2/3", "1/3", 0.2386]], "relaxed_in": "r²SCAN", "starting_structure": "a calculated one from the Open Quantum Materials Database"}, "values": {"unscreened_plasma_energy_of_free_electrons_eV": 3.31, "least_unscreened_plasma_energy_over_polarisations_eV": 1.57, "polarisation_of_plasmon_and_onset": "across c", "lowest_plasmon_eV": 15.39, "interband_onset_eV": null, "reflectance_percent": {"450 nm": 46, "550 nm": 46, "633 nm": 44, "650 nm": 44}, "permittivity_at_633_nm": {"ε1": 5.5, "ε2": 15}, "dip_in_reflectance": {"wavelength_nm": 600, "reflectance_percent": 44}, "interband_ε2": {"0.5 eV": 48, "0.75 eV": 42, "1 eV": 31, "1.25 eV": 23, "1.5 eV": 19, "2 eV": 15, "3 eV": 16, "5 eV": 10}, "colour_CIELAB": {"L*": 73, "a*": -1, "b*": -1, "C*": 1}, "sunlight_absorbed_by_an_opaque_piece_percent": 48, "daylight_through_a_10_nm_film_percent": 28, "width_of_hyperbolic_range_eV": 0.0, "absorption_of_a_small_sphere_in_water_um2_per_um3": {"400 to 700 nm": 13, "700 to 1350 nm": 6.5}, "mean_interband_ε2_from_800_to_2500_nm": 31}, "ground_state": {"method": "r²SCAN", "program": "dft", "energy_above_hull_meV_per_atom": 90, "magnetic_order": "ferromagnetic", "kind_of_order_is_decided_in_this_method": false}, "notes_on_the_results": {"notes": ["The free electrons' plasma energy is 3.31 eV (3.9 across c and 1.6 along c). The plasmon is given for light polarised across c, where the crystal conducts best. That polarisation's ε₁ first rises through zero at 1.64 eV, but with an ε₂ of 17 that is too damped to count as a plasmon. The lowest zero that is sharp, or has little loss, is the plasmon at 15.39 eV.", "For light polarised across c, the ε₂ of the transitions between bands is already over 1 at 0.3 eV, the lowest energy that is looked at, so no onset is given. A clear window, in which it stays under 1 just above the plasmon, is looked for only where the plasmon lies under 5 eV.", "At 633 nm, depending on the polarisation, it reflects 46% across c and 41% along c, a contrast of 6 points by the unrounded values.", "The absorption of a small sphere of it in water has no strong, clear peak between 0.5 and 5 eV, but rises to 50 μm² per μm³ by 5 eV. The sphere's plasmon needs ε₁ near −3.5 and a small ε₂.", "From 0.3 eV, the lowest energy that is looked at, to 1.15 eV, ε₁ is negative for one polarisation and positive for another, and that is the widest of several such stretches. But to count as hyperbolic it has to be larger in size than ε₂ in both, and no such range is 0.05 eV wide. Within that stretch it comes nearest at 0.96 eV, where ε is −9.4 + 36i across c and 7.0 + 29i along c.", "The remaining notes are on the crystal's structure and ground state.", "The magnetic order is undecided, since a rougher run with opposed spins, which are slight within the atomic spheres, ended near or below parallel spins and wasn't followed up. DFT often gives a metal weak moments that the real one lacks, so this one's may not be real."]}, "run_times": {"this_property": ["r²SCAN single point with independent-particle optics (8 atoms, 1,024 k-points, 102 bands, k·p interpolation between the k-points, spin-polarised): 4.3 min on 4 vCPUs (Intel Xeon)."]}}